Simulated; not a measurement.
{"formula": "C16H14N2OS", "space_group": "P2_1", "property": "band gap", "method": {"name": "HSE06, without phonons or spin–orbit coupling, but for the values that name the coupling", "program": "dft", "known_error": ""}, "structure": {"cell": {"a": 7.312, "b": 7.414, "c": 12.336, "beta": 95.22}, "sites": [["C", "2a", -0.007, 0, 0.2573], ["C", "2a", 0.0222, 0.0273, 0.7743], ["C", "2a", 0.0126, 0.8693, 0.4358], ["C", "2a", 0.0912, 0.9042, 0.3389], ["C", "2a", 0.1613, 0.4324, 0.5497], ["C", "2a", 0.165, 0.4854, 0.9667], ["C", "2a", 0.1864, 0.5626, 0.7316], ["C", "2a", 0.222, 0.0715, 0.7931], ["C", "2a", 0.2622, 0.5307, 0.6316], ["C", "2a", 0.2573, 0.6366, 0.9264], ["C", "2a", 0.2839, 0.6648, 0.8188], ["C", "2a", 0.3502, 0.964, 0.726], ["C", "2a", 0.3375, 0.7522, 0.0093], ["C", "2a", 0.4275, 0.798, 0.7903], ["C", "2a", 0.4316, 0.1893, 0.2666], ["C", "2a", 0.5072, 0.0824, 0.6941], ["H", "2a", 0.0571, 0.0339, 0.1843], ["H", "2a", 0.0668, 0.6056, 0.1749], ["H", "2a", 0.0872, 0.7936, 0.5007], ["H", "2a", 0.2198, 0.4064, 0.4736], ["H", "2a", 0.2311, 0.2161, 0.7753], ["H", "2a", 0.2291, 0.8584, 0.3286], ["H", "2a", 0.2609, 0.0647, 0.8811], ["H", "2a", 0.2699, 0.9178, 0.652], ["H", "2a", 0.3122, 0.2717, 0.2804], ["H", "2a", 0.3855, 0.0744, 0.216], ["H", "2a", 0.4528, 0.2034, 0.6523], ["H", "2a", 0.4051, 0.6249, 0.234], ["H", "2a", 0.4077, 0.5128, 0.3606], ["H", "2a", 0.5009, 0.8479, 0.8658], ["O", "2a", 0.0437, 0.4192, 0.2919], ["N", "2a", 0.1014, 0.3601, 1.0051], ["N", "2a", 0.3995, 0.846, 0.0782], ["S", "2a", 0.478, 0.6054, 0.6018]], "relaxed_in": "r²SCAN+rVV10", "starting_structure": "a measured one from the Crystallography Open Database"}, "values": {"band_gap_eV": 2.65, "gap_type": "direct", "valence_top_at": "Γ", "conduction_bottom_at": "Γ", "least_direct_gap_eV": 2.65, "band_gap_with_spin_orbit_eV": 2.65}, "ground_state": {"method": "r²SCAN+rVV10", "program": "dft", "energy_above_hull_meV_per_atom": 255, "band_gap_eV": 1.96, "magnetic_order": "none"}, "notes_on_the_results": {"notes": ["Spin–orbit coupling doesn't change the gap in r²SCAN on this structure, and so is taken not to change HSE06's.", "The remaining notes are on the crystal's structure and ground state.", "Its volume ends 8% smaller than in the measured structure from which it began. The calculation leaves out thermal and zero-point expansion."]}, "run_times": {"this_property": ["HSE06 single point with band energies (68 atoms, 18 k-points, bands at 6 k-points): 59 s on 32 vCPUs (Intel Xeon).", "r²SCAN single point, 2 runs (68 atoms): 8 s (18 k-points) and 16 s (60 k-points) on 16 vCPUs (AMD EPYC).", "r²SCAN single point with band energies, 2 runs (68 atoms, 18 k-points): 18 s (bands at 6 k-points) and 26 s (bands at 66 k-points) on 16 vCPUs.", "r²SCAN+SOC single point with band energies (68 atoms, 18 k-points, with a search for the band edges over many further k-points): 2.1 min on 16 vCPUs (AMD EPYC).", "Together these used 84 vCPU-minutes.", "Of these, the runs added for a study of the band edges with spin–orbit coupling (methods run: r²SCAN, r²SCAN+SOC) used 53 vCPU-minutes.", "A calculation may also rest on runs that weren't added for it."]}}